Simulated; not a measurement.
{"formula": "Pd2Au2Sn", "space_group": "Imma", "property": "band gap", "method": {"name": "HSE06, without phonons or spin–orbit coupling", "program": "dft", "known_error": "In our tests HSE06 closed several narrow gaps, of up to 0.3 eV, and an optical one of 0.75 eV. A zero can also be false where the real crystal has a lower symmetry."}, "values": {"band_gap_eV": 0.0, "band_gap_with_spin_orbit_eV": null}, "structure": {"cell": {"a": 4.572, "b": 5.783, "c": 13.331}, "sites": [["Pd", "8h", 0, 0.0021, 0.1856], ["Au", "4e", 0, 0.25, -0.0003], ["Au", "4e", 0, 0.25, 0.6255], ["Sn", "4e", 0, 0.25, 0.3692]], "relaxed_in": "r²SCAN", "starting_structure": "a calculated one from the Alexandria database"}, "ground_state": {"method": "r²SCAN", "program": "dft", "energy_above_hull_meV_per_atom": 66, "band_gap_eV": 0.0, "band_gap_with_spin_orbit_eV": 0.0, "magnetic_order": "none"}, "notes_on_the_results": {"notes": ["HSE06 with spin–orbit coupling wasn't run, since so plain a metal would have no gap with it either."]}, "run_times": {"this_property": ["HSE06 single point with band energies (10 atoms, 100 k-points, bands at 7 k-points): 36 s on 16 vCPUs (AMD EPYC)."]}}